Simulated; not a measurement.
{"formula": "BaDyFe4O7", "space_group": "P2_1", "property": "band gap and magnetic moments under pressure", "method": {"name": "r²SCAN+U (U = 2.5 eV on Fe), from cells of slightly less and more volume with the shape and atoms relaxed, at 0 K", "program": "our DFT code", "known_error": "In our tests of r²SCAN on nine mostly stiff crystals without moments, the gap's dE/d ln V was on average 1.0 eV from the measured one and its dE/dP 7 meV per GPa, though a soft crystal's error per GPa can be many times that, and those tests say nothing of a magnet's slopes; none of those tests used our PAW files with 4f in the core."}, "notes": ["With 4f held in the core, the band edges are those of the other electrons, and the real crystal may have a 4f level between them.", "The remaining notes are on the crystal's structure and ground state.", "Dy is calculated as trivalent, with its 4f electrons held in the core, so their moment and levels are left out. Its PAW file is pslibrary's, regenerated with an added f projector that was set by agreement with VASP.", "In our tests on oxides, the gap in r²SCAN with a U missed measured ones by 0.5 eV on average, and was about as often too wide as too narrow.", "r²SCAN+U can choose the wrong magnetic order, or give one to a crystal that really has none.", "With a U, an order of the d orbitals can distort a crystal far more than it really does."], "caution": "The crystal's structure or ground state is in some doubt; see the notes after the results.", "structure": {"cell": {"a": 6.264, "b": 9.175, "c": 6.289, "beta": 91}, "sites": [["Ba", "2a", 0.2308, 0, 0.2655], ["Dy", "2a", 0.2462, 0.2522, 0.7522], ["Fe", "2a", 0.0087, 0.8739, 0.7678], ["Fe", "2a", 0.2433, 0.6263, 0.4942], ["Fe", "2a", 0.2836, 0.6301, 0.9731], ["Fe", "2a", 0.4971, 0.8701, 0.7299], ["O", "2a", 0.0291, 0.2421, 0.4581], ["O", "2a", 0.0481, 0.7786, 0.0343], ["O", "2a", 0.2192, 0.4959, 0.74], ["O", "2a", 0.2379, 0.495, 0.2322], ["O", "2a", 0.2441, 0.0001, 0.7195], ["O", "2a", 0.438, 0.2194, 0.0567], ["O", "2a", 0.457, 0.7763, 0.4368]], "relaxed_in": "r²SCAN+U (U = 2.5 eV on Fe)", "starting_structure": "a calculated one from the Materials Project"}, "values": {"gap_slope_with_pressure_meV_per_GPa": -15.2, "gap_slope_with_log_volume_eV": 1.76, "least_direct_gap_slope_with_log_volume_eV": 1.25, "log_moment_slope_with_log_volume": 0.11, "hydrostatic_bulk_modulus_GPa": 116}, "ground_state": {"method": "r²SCAN+U", "program": "our DFT code", "energy_above_hull_meV_per_atom": 45, "band_gap_eV": 1.67, "magnetic_order_without_4f_moments": "ferrimagnetic"}, "notes_on_the_results": {"notes": ["With 2% less and more volume (steps of 0.02 in ln V), and the shape and atoms relaxed, in the same magnetic order, the pressure changes by +2.43 and −2.23 GPa, which is a bulk modulus of 116 GPa. Each 1% of volume changes a by 0.48%, b by 0.14% and c by 0.38%, and the angles too.", "The r²SCAN+U gap changes by −34 meV when squeezed and by +37 meV when stretched, so dE/d ln V is 1.76 eV and dE/dP is −15.2 meV per GPa.", "The least direct gap changes by −25 meV when squeezed and by +26 meV when stretched, so its dE/d ln V is 1.25 eV and its dE/dP is −10.8 meV per GPa.", "The integral of the spin density's size, which is 1.24 μB per atom, changes by −0.22% when squeezed and by +0.21% when stretched, so d ln m/d ln V is 0.11. The net moment doesn't change.", "The remaining notes are on the crystal's structure and ground state.", "The crystal's relaxation began in space group F-43m with 13 atoms in the primitive cell, and didn't keep that symmetry.", "The lowest calculated mixture of competing phases rests on the fitted energy of Fe, with which that metal's compounds are usually off by 0.1 eV for each of its atoms, and seldom by over 0.3. Alloys and other metal-rich compounds of Fe are left out in r²SCAN+U, and one of them might lower the mixture."]}, "run_times": {"this_property": ["Our DFT code, r²SCAN+U relaxation in a fixed cell, 7 runs (26 atoms, 96 k-points, spin-polarised): from 1.7 min (4 steps) to 9.3 min (8 steps) on 16 vCPUs, summing to 42 min.", "Our DFT code, r²SCAN+U single point with band energies, 3 runs (26 atoms, 96 k-points, spin-polarised): from 95 s (bands at 58 k-points) to 1.7 min (bands at 57 k-points) on 16 vCPUs (Intel Xeon), summing to 4.9 min.", "Together these used 13 vCPU-hours."]}}